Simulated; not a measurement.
{"formula": "Rh2PtSb", "space_group": "P4/mmm", "property": "electric field gradients and quadrupole couplings", "method": {"name": "r²SCAN", "program": "dft", "known_error": "These runs use's own PAW data, which differ from the ground state's."}, "notes": ["The gradients are for atoms at rest. Vzz is the tensor's principal value of largest size. A coupling is the size of eQVzz/h, for the isotope's tabulated quadrupole moment Q (Stone, IAEA, INDC(NDS)-0833, 2021).", "Spin–orbit coupling is left out, which can move the gradients at and beside Pt and Sb. In our tests it moved some heavy elements' by next to nothing, and Bi's in Bi₂Se₃ by over half.", "We haven't compared a gradient at Pt with measurement, so the known error doesn't cover it."], "caution": "Some of these results are doubtful; see the notes after them.", "structure": {"cell": {"a": 4.004, "c": 3.874}, "sites": [["Rh", "2e", 0, 0.5, 0.5], ["Pt", "1a", 0, 0, 0], ["Sb", "1c", 0.5, 0.5, 0]], "relaxed_in": "r²SCAN", "starting_structure": "a calculated one from the Alexandria database"}, "values": {"sites": {"Rh": {"Vzz_1e21_V_per_m2": -7.06, "asymmetry": 0.05}, "Pt": {"Vzz_1e21_V_per_m2": -20.8, "asymmetry": 0.0, "Vzz_axis": "along c"}, "Sb": {"Vzz_1e21_V_per_m2": -6.68, "asymmetry": 0.0, "isotope": "121Sb", "quadrupole_coupling_size_MHz": 87.8, "highest_NQR_line_MHz": 26.3}}}, "ground_state": {"method": "r²SCAN", "program": "dft", "energy_above_hull_meV_per_atom": 14, "magnetic_order": "none"}, "notes_on_the_results": {"notes": ["By Löwdin's projections in the DFT code, Pt's d orbitals hold 8.98 electrons, and dxy + dx²−y² − (dxz + dyz)/2 − dz² is +0.02, with z along the axis of Vzz. These counts move charge from anions to cations, so they compare only between sites with like neighbours, and to about 0.03 electron. A positive imbalance makes Vzz more positive, but uneven p orbitals, which aren't counted, often outweigh it.", "The gradient at Pt is what is left of large parts that cancel.", "At Rh and Sb, a coarser mesh of k-points may change the gradient by up to a quarter, or by 0.04 × 10²¹ V/m² where it is small."]}, "run_times": {"this_property": ["r²SCAN single point with electric field gradients (4 atoms, 15,680 k-points): 58 s on 4 vCPUs (Intel Xeon).", "r²SCAN single point with electric field gradients on a coarser k-mesh as a check (4 atoms, 6,000 k-points): 84 s on 4 vCPUs (Intel Xeon).", "r²SCAN single point (4 atoms, 3,380 k-points): 15 s on 4 vCPUs (AMD EPYC).", "Together these used 10 vCPU-minutes."]}}